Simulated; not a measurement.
{"formula": "Cu2NiF9", "space_group": "C2", "property": "altermagnetism and spin splitting", "method": {"name": "r²SCAN+U (U = 2.4 eV on Ni)", "program": "dft", "known_error": "Its classing of a given order agreed with a second analysis for all 137 antiferromagnets in our tests, so it is as sure as the calculated order and structure."}, "notes": ["In the calculated order, spins are opposed in all of the Cu–Cu pairs at 3.72 Å and in all of the Cu–Ni pairs at 3.74 Å. The real crystal's pattern can be another.", "The remaining notes are on the crystal's structure and ground state.", "The crystal's structure is within 0.1 Å of space group P321.", "r²SCAN+U can choose the wrong magnetic order, or give one to a crystal that really has none.", "With a U, an order of the d orbitals can distort a crystal far more than it really does."], "caution": "The crystal's structure or ground state is in some doubt; see the notes after the results.", "values": {"is_altermagnet": false, "largest_spin_moment_within_a_sphere_μB": 2.12}, "structure": {"cell": {"a": 9.141, "b": 5.261, "c": 6.495, "beta": 90.28}, "sites": [["Cu", "4c", 0.1671, 0, 0.665], ["Ni", "2a", 0, 0.4992, 0], ["F", "2b", 0, 0.9777, 0.5], ["F", "4c", 0.0801, 0.2425, 0.8347], ["F", "4c", 0.0934, 0.7423, 0.8323], ["F", "4c", 0.1633, 0.5143, 0.1708], ["F", "4c", 0.2379, 0.2637, 0.5012]], "relaxed_in": "r²SCAN+U (U = 2.4 eV on Ni)", "starting_structure": "a calculated one, made by putting other elements into a structure from the Materials Project or the Crystallography Open Database and relaxing it with the learned potential PET-OMat"}, "ground_state": {"method": "r²SCAN+U", "program": "dft", "energy_above_hull_meV_per_atom": 58, "magnetic_order": "antiferromagnetic"}, "notes_on_the_results": {"notes": ["It isn't an altermagnet, since a translation takes one spin's atoms to the other's, which makes the two spins' bands the same at every k-point. None of the orders that were searched is one.", "The remaining notes are on the crystal's structure and ground state.", "The crystal's relaxation began in space group P321 with 12 atoms in the primitive cell, and didn't keep that symmetry.", "The crystal has moments on Cu, which has no U, and in our tests on such compounds the gap in r²SCAN+U was typically a third of HSE06's."]}}